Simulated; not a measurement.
{"formula": "Pb2SmAl3O8", "space_group": "Pn-3m", "property": "point defect", "of": {"defect": "O vacancy", "site": ["O", "8e", 0.1404, 0.1404, 0.1404]}, "method": {"name": "HSE06 supercell at one k-point, with the atoms held where r²SCAN left them after a search in PBEsol, and corrected for its size", "program": "VASP 6.6.1, with our DFT code for the band gap and the permittivities, and pydefect 0.10.1 for the correction", "known_error": "Seven anion vacancies' levels were 0.5 eV from measured ones on average."}, "notes": ["The remaining notes are on the crystal's structure and ground state.", "Sm is calculated as trivalent, with its 4f electrons held in the core, so their moment and levels are left out. Its PAW file is pslibrary's, regenerated with an added f projector that was set by agreement with VASP.", "Sm's empty 4f level may really lie below the conduction band, and narrow the gap.", "The gap in r²SCAN is usually too narrow, unless a real 4f level lies inside it.", "With spin–orbit coupling a gap in r²SCAN is usually too narrow, so it needn't be nearer the real one than the gap without.", "The ground state's values with spin–orbit coupling are our DFT code's without it, plus the changes that VASP finds in r²SCAN, since our DFT code can't add it with our PAW files that hold 4f electrons in the core."], "caution": "Some of these results are doubtful; see the notes after them.", "structure": {"origin_choice": 2, "cell": {"a": 9.506}, "sites": [["Pb", "8e", 0.3832, 0.3832, 0.3832], ["Sm", "4b", 0, 0, 0], ["Al", "12f", 0.5, 0.25, 0.75], ["O", "8e", 0.1404, 0.1404, 0.1404], ["O", "24k", 0.0928, 0.0928, 0.7642]], "relaxed_in": "r²SCAN", "starting_structure": "a measured one from the Crystallography Open Database"}, "values": {"host_band_gap_eV": 4.07, "stable_charges": [2, 1, 0, -1], "transition_levels": [{"charges": "+2/+1", "above_valence_band_eV": 1.95, "below_conduction_band_eV": 2.12}, {"charges": "+1/0", "above_valence_band_eV": 2.38, "below_conduction_band_eV": 1.69}, {"charges": "0/-1", "above_valence_band_eV": 3.91, "below_conduction_band_eV": 0.16}]}, "ground_state": {"method": "r²SCAN", "program": "our DFT code", "energy_above_hull_meV_per_atom": 18, "magnetic_order_without_4f_moments": "none"}, "notes_on_the_results": {"notes": ["The perfect crystal gains by a distortion that a defect or a carrier set off in another calculation, so it is probably unstable at 0 K, and these numbers are for the undistorted form.", "Charges from +2 to −2 were calculated, in a supercell of 56 atoms whose images lie 9.5 Å apart. There, at one mean-value k-point, away from Γ, VASP relaxed 14 defect structures with PBEsol, and then, with r²SCAN, the best at each charge that the defect held. A relaxation stops, often at its first step in the second functional, once it is predicted to gain under 4 meV more in the first or 8 meV in the second, and that gain is counted. One that runs out of steps may have up to 50 meV left. The size correction (after Kumagai and Oba) uses a static permittivity of 14.6. Of two sites it is on the one that is lowest at a charge of +2, by 1.64 eV in PBEsol. Its other charges were started only there, and on another site its levels may differ.", "VASP then ran HSE06 on five of the defect's structures and on the perfect cell, with the atoms held. Those are the states that were stable in r²SCAN or might become so, and the hybrid hasn't tested any other charge. The valence-band top is the perfect cell's highest level, moved by r²SCAN's step from its k-point to the true top, and the gap of 4.1 eV is HSE06's by our DFT code. These values leave out spin–orbit coupling, which narrows the ground state's gap by 0.46 eV. The 4f electrons of Sm are held in the core, so any band edge, level or trapping that they would bring is left out.", "As the Fermi level rises through the gap, the defect's charge goes from +2 to +1, then 0, then −1. (+2/+1) lies 1.95 eV above the valence-band top and 2.12 eV below the conduction-band bottom. (+1/0) lies 2.38 eV above the valence-band top and 1.69 eV below the conduction-band bottom. (0/−1) lies 3.91 eV above the valence-band top and 0.16 eV below the conduction-band bottom.", "Counting from the valence-band top, the study from r²SCAN's energies, in the same gap, has (+2/+1) at 1.93 eV; (+1/0) at 2.34 eV; (0/−1) at 3.81 eV.", "At a charge of +2, its nearest Sm (at first 2.31 Å away) moves about 0.2 Å outwards, and its 3 nearest Pb (at first 2.33 Å away) move about 0.35 Å outwards. At a charge of +1, with one unpaired electron and 66% of the atoms' spin on three Pb, its nearest Sm (at first 2.31 Å away) moves about 0.15 Å outwards, and its 3 nearest Pb (at first 2.33 Å away) move about 0.1 Å outwards. At a charge of 0, its nearest Sm (at first 2.31 Å away) moves about 0.05 Å outwards, and its 3 nearest Pb (at first 2.33 Å away) move about 0.1 Å inwards. At a charge of −1, with one unpaired electron and 61% of the atoms' spin on three Pb, its nearest Sm (at first 2.31 Å away) moves by under 0.05 Å on average, and its 3 nearest Pb (at first 2.33 Å away) move by 0.1 to 0.4 Å inwards.", "At a charge of +2, HSE06 leaves a force of 0.7 eV/Å, net of any in the perfect cell, on an atom, so that state might gain up to some tenths of an eV by relaxing.", "In the study in r²SCAN, the last electron at a charge of −1 is bound hardly more deeply, if at all, than one that traps itself in the perfect crystal, which gains perhaps 0.24 eV with its self-interaction avoided. So it may belong or pass to the host, and that charge may not be stable. In such a compound of Pb, HSE06's gap may be too wide as well as too narrow, and the levels' depths err with it.", "The remaining notes are on the crystal's structure and ground state.", "The ground state's band edges weren't searched for again with spin–orbit coupling, so its gap with that may be too wide."]}, "run_times": {"this_property": ["Our DFT code, r²SCAN single point (56 atoms, 3×3×3 k-mesh): 30 s on 4 vCPUs (Intel Xeon).", "Our DFT code, HSE06 single point with band energies (56 atoms, 2×2×2 k-mesh, bands at 1 k-point): 3.1 min on 32 vCPUs (Intel Xeon).", "Our DFT code, r²SCAN single point with band energies (56 atoms, 3×3×3 k-mesh, bands at 4 k-points): 13 s on 16 vCPUs (Intel Xeon).", "Our DFT code, r²SCAN DFPT Γ-point phonons, permittivity and Born charges with their ground state (56 atoms, 3×3×3 k-mesh): 25 min on 16 vCPUs (AMD EPYC).", "pydefect, finite-size charge corrections, 19 runs: 2 to 3 s each on 4 vCPUs, summing to 46 s.", "Its runs, timed or not, include those on the perfect crystal, and the semilocal search for the defect's structures."]}}